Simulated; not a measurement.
{"formula": "K2EuBe2F8", "space_group": "R-3m", "property": "magnetic ground state among collinear orders", "method": {"name": "r²SCAN", "program": "dft", "known_error": "On compounds whose moments are Eu's in our tests, it told rightly whether a magnet has a net moment or is an antiferromagnet in 40 of 65, gave a net moment to 25 of the 51 antiferromagnets, and gave moments to all 6 that have no magnetic order. Its competing phases and elements may have used any of our builds. Put on one zero, their energies agreed within 0.13 meV per atom in nine of ten, but about one magnetic run in fifty ended in another state."}, "notes": ["The moments are spins alone, and a site's is that within a sphere whose radius is about 0.4 of its atom's shortest bond.", "r²SCAN can make the volume of a compound of divalent Eu 5% too small.", "r²SCAN puts europium's filled 4f states too high, so the real gap may be much wider than r²SCAN's."], "caution": "Some of these results are doubtful; see the notes after them.", "values": {"magnetic_order": "ferromagnetic", "kind_of_order_is_decided_in_this_method": false, "net_moment_μB_per_formula_unit": 7.0, "magnetisation_T": 0.48, "site_moments_μB": {"Eu": 6.82}, "list_of_orders": [{"order": "parallel spins", "energy_meV_per_magnetic_atom": 0}, {"order": "spins opposed in none of the Eu–Eu pairs at 5.37 Å and all at 7.50 Å", "energy_meV_per_magnetic_atom": 0.0}, {"order": "spins opposed in 2/3 of the Eu–Eu pairs at 5.37 Å and 1/3 at 7.50 Å", "energy_meV_per_magnetic_atom": 0.2}, {"order": "spins opposed in 2/3 of the Eu–Eu pairs at 5.37 Å and 2/3 at 7.50 Å", "energy_meV_per_magnetic_atom": 0.2}]}, "structure": {"cell": {"a": 5.371, "c": 20.471}, "sites": [["K", "6c", 0, 0, 0.2018], ["Eu", "3a", 0, 0, 0], ["Be", "6c", 0, 0, 0.4027], ["F", "6c", 0, 0, 0.3274], ["F", "18h", 0.1575, 0.8425, 0.5726]], "relaxed_in": "r²SCAN", "starting_structure": "a calculated one from the Open Quantum Materials Database"}, "ground_state": {"method": "r²SCAN", "program": "dft", "energy_above_hull_meV_per_atom": 0}, "notes_on_the_results": {"notes": ["By their coarse meshes of k-points, the list's energies can be several meV off.", "The lowest orders that were compared lie within 1 meV per magnetic atom of each other, so in this method the crystal would order only below about 10 K, if at all, unless other pairs of spins couple more strongly.", "The magnetic order is undecided, since the lowest states are too close to rank with confidence. One of them has opposed spins and no net moment, and the values are for another.", "This is the lowest state found from four collinear starts. The list's distances and energies, per Eu, are from rougher runs with fewer k-points, on the structure relaxed from parallel spins. With the full k-points, and relaxed only where that promised a gain, the best other state lies within 0.1 meV per Eu of it. The gap depends on the order: in r²SCAN and on the same k-points, another state, with opposed spins and no net moment, has a gap that is 0.12 eV wider."]}}